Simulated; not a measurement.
{"formula": "Y2IrB10", "space_group": "Pbam", "property": "orbital make-up of the electronic states", "method": {"name": "r²SCAN, with Löwdin's projections of the states", "program": "our DFT code", "known_error": "In our tests on 61 crystals, our DFT code and VASP agreed within 0.05 eV on a centre and 1 point on a share nine times in ten, but another choice of orbitals often changes a share by 10 to 60% of itself, and typically moves a centre by 0.1 eV, or by 0.3 for an early metal's d and 0.7 for a metal's p."}, "notes": ["Our DFT code projects the states on free atoms' orbitals, made orthogonal by Löwdin's method, and our own script averages over energy, so counts and shares are approximate.", "A shell's centre is the mean energy of the middle 80% of its filled states, over all its element's atoms, and its marks are the means around their 10% and 90% points. Its count includes its share of the bonds, so a formally empty shell has one too.", "Energies are from the Fermi level, and states are counted down to −12 eV, or −17 for Y 4d and B 2p. A shell may have gaps between its marks, so its centre is a mean and needn't be a level. Weight in a distant band can pull a mark far out, and the centre too.", "Densities of states are of both spins, and are converged to about 5%, except beside narrow peaks and in dips. Those at the Fermi level are averaged over about 0.1 eV, so beside a steep edge they take in its tail.", "The rest of the states lies in shells that aren't named, such as most elements' outer s, or in no orbital, as between the atoms. Most metals' empty p shells aren't projected on, so their neighbours' counts and shares take in part of that weight.", "The d shell of Y is wide enough to take in part of the neighbours' states, so its weight in the filled states and at the Fermi level can be too high.", "These states are calculated without spin–orbit coupling, which would split Ir 5d."], "values": {"filled_shells": {"Y 4d": {"electrons_per_atom": 1.7, "centre_eV": -4.32, "lower_mark_eV": -9.8, "upper_mark_eV": -0.7}, "Ir 5d": {"electrons_per_atom": 7.7, "centre_eV": -4.0, "lower_mark_eV": -7.4, "upper_mark_eV": -1.9}, "B 2p": {"electrons_per_atom": 2.5, "centre_eV": -5.44, "lower_mark_eV": -11.2, "upper_mark_eV": -2.0}}, "states_at_the_fermi_level_per_eV_per_atom": 0.15, "mean_states_per_eV_per_atom_in_ranges_from_the_fermi_level": {"−1.5 to 0 eV": 0.11, "−0.3 to 0 eV": 0.14, "0 to 0.3 eV": 0.16, "0 to 1.5 eV": 0.15}, "shares_at_the_fermi_level_percent": {"B 2p": 42, "Y 4d": 38, "Ir 5d": 15, "the rest": 5}, "states_at_the_fermi_level_per_eV_per_atom_of_its_element": {"Y 4d": 0.36, "Ir 5d": 0.29, "B 2p": 0.079}}, "structure": {"cell": {"a": 5.67, "b": 11.318, "c": 4.168}, "sites": [["Y", "4g", 0.2063, 0.3661, 0], ["Ir", "2b", 0, 0, 0.5], ["B", "4h", 0.0552, 0.1929, 0.5], ["B", "4h", 0.119, 0.5425, 0.5], ["B", "4h", 0.1371, 0.6972, 0.5], ["B", "8i", 0.2195, 0.1189, 0.1989]], "relaxed_in": "r²SCAN", "starting_structure": "a calculated one from the Alexandria database"}, "ground_state": {"method": "r²SCAN", "program": "our DFT code", "energy_above_hull_meV_per_atom": 0, "magnetic_order": "none"}, "notes_on_the_results": {"notes": ["Within 1.5 eV of the Fermi level the density of states, per eV and atom and averaged over about 0.1 eV, is highest (0.23) at the lower end of that range. Within 1.5 eV of the Fermi level it is lowest (0.069) at −1.10 eV."]}, "run_times": {"this_property": ["Our DFT code, r²SCAN single point with density of states (26 atoms, 216 k-points, 1,152-point k-mesh for the density of states): 54 s on 16 vCPUs (AMD EPYC)."]}}